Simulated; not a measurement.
{"formula": "TiH2", "space_group": "Fm-3m", "property": "optical response and colour of a metal", "method": {"name": "r²SCAN", "program": "dft", "known_error": "In our tests on 21 metals, its reflectance near 633 nm missed the measured one by 4 percentage points in the median, but by 19 to 28 in copper, TiN and AuAl₂, and in an earlier test by 38 in VN."}, "notes": ["The spectrum is that of independent particles, without local fields or spin–orbit coupling. The free electrons' damping isn't calculated, but taken as 0.1 eV. The transitions between bands are smeared by 0.1 eV, and their lifetimes, which would smooth peaks and dips, are left out.", "A reflectance is a flat surface's at normal incidence, and the colour is that of its mirror reflection in daylight. They and ε are means over polarisations. The film is free-standing and has that mean ε, and the sunlight is AM1.5G. The sphere is far smaller than the wavelength, and a value for a range is a mean over photon energy.", "These are the figures of the magnetic order that is given, and can change much with that order. The plasma energy and colour can be far off if the moments are false.", "The lowest plasmon is taken as the first energy at which ε₁ rises through zero with an ε₂ under 2, or under 5 if that zero is sharp. The strongest peak of energy loss can lie far higher. Over 8 eV ε₁ often grazes zero, so the plasmon can be many eV wide, and another zero could have counted. Its energy hasn't been tested against measurement."], "caution": "The crystal's structure or ground state is in some doubt; see the notes after the results.", "values": {"unscreened_plasma_energy_of_free_electrons_eV": 3.06, "lowest_plasmon_eV": 12.56, "interband_onset_eV": null, "reflectance_percent": {"450 nm": 49, "550 nm": 52, "633 nm": 55, "650 nm": 56}, "permittivity_at_633_nm": {"ε1": -2.7, "ε2": 18}, "interband_ε2": {"0.5 eV": 41, "0.75 eV": 37, "1 eV": 35, "1.25 eV": 31, "1.5 eV": 24, "2 eV": 17, "3 eV": 11, "5 eV": 3.7}, "plasmonic_quality_−ε1/ε2_at_633_nm": 0.15, "colour_CIELAB": {"L*": 78, "a*": 1, "b*": 4, "C*": 4}, "sunlight_absorbed_by_an_opaque_piece_percent": 44, "daylight_through_a_10_nm_film_percent": 28, "absorption_of_a_small_sphere_in_water_um2_per_um3": {"400 to 700 nm": 19, "700 to 1350 nm": 5.2}, "mean_interband_ε2_from_800_to_2500_nm": 33}, "structure": {"cell": {"a": 4.405}, "sites": [["Ti", "4a", 0, 0, 0], ["H", "8c", 0.25, 0.25, 0.25]], "relaxed_in": "r²SCAN", "starting_structure": "a calculated one from the Materials Project"}, "ground_state": {"method": "r²SCAN", "program": "dft", "energy_above_hull_meV_per_atom": 0, "magnetic_order": "ferromagnetic", "kind_of_order_is_decided_in_this_method": false}, "notes_on_the_results": {"notes": ["The mean ε₁ first rises through zero at 0.57 eV, but with an ε₂ of 43 that is too damped to count as a plasmon. The lowest zero that is sharp, or has little loss, is the plasmon at 12.56 eV.", "Up to 8 eV, the mean ε₂ of the transitions between bands has a local peak of 4.5 at 5.8 eV. It is already over 1 at 0.3 eV, the lowest energy that is looked at, so no onset is given. A clear window, in which it stays under 1 just above the plasmon, is looked for only where the plasmon lies under 5 eV.", "Between 0.5 and 5 eV, a small sphere of it in water absorbs with its most prominent peak at 4.48 eV, where its cross-section for each volume is 79 μm² per μm³ and ε is −0.78 + 4.3i. The sphere's plasmon needs ε₁ near −3.5 and a small ε₂.", "The remaining notes are on the crystal's structure and ground state.", "The magnetic order is undecided, since the lowest states are too close to rank with confidence. DFT often gives a metal weak moments that the real one lacks, so this one's may not be real."]}, "run_times": {"this_property": ["r²SCAN single point with independent-particle optics (3 atoms, 21×21×21 k-mesh, 14 empty bands, spin-polarised): 3.7 min on 4 vCPUs (AMD EPYC)."]}}